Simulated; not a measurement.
{"formula": "La2CuN2", "space_group": "I4/mmm", "property": "electric field gradients and quadrupole couplings", "method": {"name": "r²SCAN", "program": "dft", "known_error": "In our tests on 74 crystals, 83 quadrupole couplings of various elements lay typically 10% from the measured ones, and within 25% four times in five, though small ones can be far off."}, "notes": ["The gradients are for atoms at rest. Vzz is the tensor's principal value of largest size. A coupling is the size of eQVzz/h, for the isotope's tabulated quadrupole moment Q (Stone, IAEA, INDC(NDS)-0833, 2021)."], "caution": "Some of these results are doubtful; see the notes after them.", "structure": {"cell": {"a": 3.787, "c": 12.125}, "sites": [["La", "4e", 0, 0, 0.3513], ["Cu", "2a", 0, 0, 0], ["N", "4e", 0, 0, 0.155]], "relaxed_in": "r²SCAN", "starting_structure": "a calculated one from the Alexandria database"}, "values": {"sites": {"La": {"Vzz_1e21_V_per_m2": 17.5, "asymmetry": 0.0, "isotope": "139La", "quadrupole_coupling_size_MHz": 87.4, "highest_NQR_line_MHz": 18.7}, "Cu": {"Vzz_1e21_V_per_m2": -8.55, "asymmetry": 0.0, "Vzz_axis": "along c (towards a neighbouring N)", "isotope": "63Cu", "quadrupole_coupling_size_MHz": 45.5, "highest_NQR_line_MHz": 22.7}, "N": {"Vzz_1e21_V_per_m2": 2.08, "asymmetry": 0.0, "isotope": "14N", "quadrupole_coupling_size_MHz": 1.03, "highest_NQR_line_MHz": 0.769}}}, "ground_state": {"method": "r²SCAN", "program": "dft", "energy_above_hull_meV_per_atom": 57, "magnetic_order": "none"}, "notes_on_the_results": {"notes": ["By Löwdin's projections, Cu's d orbitals hold 9.55 electrons, and dxy + dx²−y² − (dxz + dyz)/2 − dz² is +0.27, with z along the axis of Vzz. These counts move charge from anions to cations, so they compare only between sites with like neighbours, and to about 0.03 electron. A positive imbalance makes Vzz more positive, but uneven p orbitals, which aren't counted, often outweigh it.", "At La and N, a coarser mesh of k-points may change the gradient by up to a quarter, or by 0.04 × 10²¹ V/m² where it is small."]}, "run_times": {"this_property": ["r²SCAN single point with electric field gradients, 2 runs (5 atoms): 14 s (2,304 k-points) and 24 s (4,608 k-points) on 4 vCPUs (AMD EPYC).", "r²SCAN single point (5 atoms, 972 k-points): 9 s on 4 vCPUs (AMD EPYC).", "Together these used 3.1 vCPU-minutes."]}}